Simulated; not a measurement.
{"series": "Guests put into the same voids of amorphous TaB₂, in which only the guest changes", "guest": "Hf", "host": "amorphous TaB₂", "what": "One extra Hf atom, put in turn into each cell's roomiest void and the roomiest that lies 4.5 Å or more from that, and the lowest way that was found out of the place in which it comes to rest. That can be the site of a host atom, which it has pushed away. These are single hops, often uphill or with neighbours moving too, and not a path across the film.", "method": "Plane-wave PAW DFT in our DFT code, in neutral cells at the host's own lattice, with a Gaussian smearing of 0.1 eV and no vibrational terms. r²SCAN relaxed the atoms to about 0.025 eV/Å, and ran climbing-image elastic bands to 0.06, at the one k-point (¼, ¼, ¼) and without the program's default test that a top has only one unstable direction. Its energies are single points with a search for lower electronic states, on a shifted 2×2×2 mesh, with a smooth cutoff centred on 510 eV, and are extrapolated to no smearing. PBEsol and RPBE have the same structures, scaled to the host's volume in that functional, with no relaxation or search of their own, so a very low barrier can come out negative. They start from r²SCAN's state, or for a foreign guest from V to Ni afresh, with a moment on it.", "search": "The learned potential PET-MAD-S 1.6 let the guest fall, up to six times, to any lower state that it found within 2 Å or behind a barrier under 0.3 eV. It then pulled it in up to 16 directions until it rested in a well 2 Å or more away, and relaxed up to six of those paths. r²SCAN ran up to four of the lowest. From r²SCAN's start, another learned potential then made bands to up to 32 points around the guest, and r²SCAN ran up to three of the lowest. Where r²SCAN met a lower start, both searches proposed again from there, for up to six rounds in all. r²SCAN's lowest band from the last start that moves the guest 1.8 Å or more is given, with any that ends in a well preferred. In 3 of the voids a like guest's result pointed to a much lower path or site, so its path, or its whole structure with this guest in its place, was tried too, with more rounds from any lower start. ", "definitions": "The solution energy is the cell's with the guest, less the host's and that of an atom of the guest's element. Where the host relaxed to a lower state once the guest was taken out, that state is the reference (host_settled_by_eV). The barrier is the path's top over its start, and the top over the element is the sum of those two. Any settling of the glass along the path counts in its top and end. An element's reference is its crystal, relaxed in each functional: hexagonal close-packed Hf. A rate is (kT/h) exp(−barrier/kT), with that prefactor assumed, for a guest that is already at the start. It ignores the hop back, and so is no rate of diffusion. Neighbours lie within 0.45 Å of the sum of the two covalent radii. Charges and volumes are Bader's, and are null where the program warned of unstable basins at or beside the guest, and for Be, whose charges proved erratic. Moments are Hirshfeld's, and in a host that is otherwise no magnet a small one on the cell alone may be an artefact. atoms_near lists those within 3.6 Å of the guest, by their x, y and z from it in Å. band is at the one k-point, and gives each image's distance of the guest from its start in Å, and its energy in eV. Of the other bands, an unfinished one was usually stopped as too high, so its top is no saddle, and one to no well ends under 0.05 eV below its top. band's_warnings are the program's own codes. estimated_change_at_a_relaxed_volume_eV comes from the pressures and the bulk modulus, and isn't included in any value.", "lab_check": "This missed its check. It rests on three loose measurements of Cu's activation energy, with a mark of 25% on average. The last probably includes the energy of solution, and our mean top over the element is 58% under it. We found no value that we could use for amorphous Ta–N, Ta–Si–N, Ti–Si–N, W–N or a carbide. In 32 scored cases in metallic glasses the same barrier was on average 53% off, and too low in all. So these single hops' barriers and rates shouldn't be taken for those of long-range diffusion. No solution energy was checked.", "known_errors": "Sites differ, so in nitrides and carbides a case's mean solution energy has a standard error of about 0.24 eV (34% of its typical size), and its mean barrier one of 0.23 eV (18%). In other hosts those are 0.16 eV (26%) and 0.18 eV (16%). A missed path leaves a barrier too high, and a missed site leaves a solution energy too high and usually its barrier too low. A settling of the glass that no run exposed counts as binding, and leaves a solution energy too low. The later rounds of the search lowered the first round's top by over 0.1 eV in 161 of 791 voids. In 5% of hops the motion across the top is chiefly the host's, so the barrier of the guest's own step may differ. In 15 cases, a search twice as hard from another seed moved 90 solution energies by a mean of 0.24 eV (31% of their mean size): 22 down and 14 up by over 0.1 eV, and at worst by 2.0. It moved 88 barriers by a mean of 0.29 eV (22% of their mean size): 22 down and 24 up by over 0.1 eV, and at worst by 2.5. It moved those 15 cases' mean barriers by a mean of 0.16 eV (12% of their mean size). Going from the one k-point to the mesh moved 1309 barriers of voids and vacancies by a mean of 0.05 eV (5% of their mean size), and a 3×3×3 mesh then moved 16 voids' barriers by a mean of 0.02 eV (1% of their mean size). VASP's r²SCAN, on the same structures, differed from 23 barriers by a mean of 0.005 eV (0.5% of their mean size). The test of a top's order left 13 voids' barriers unchanged, 12 of them in metallic glasses. Three more, in trial cells of nitrides, gave no comparison, as the repeat found a lower start. No larger cell was tried.", "the_host": {"cells": "3 periodic cells with no surface, chosen from four or five for a low energy and no strong Bragg peak, though so small a cell can be partly ordered or demixed. Learned potentials quenched them from the melt (NEP89, under 1 GPa, at about 40 K/ps). The learned PET-MAD-S 1.6 annealed each briefly and kept whichever of 520 or more local disturbances, swaps of unlike atoms among them, lowered it, and r²SCAN relaxed it to about zero stress. Such a glass can still settle further, and a deposited film can be more porous, less pure or crystalline.", "atoms_in_a_cell": {"B": 80, "Ta": 40}, "in_r²SCAN_without_spin": {"density_g_cm3": 11.28, "one_cell's_rough_bulk_modulus_GPa": 250, "states_at_the_Fermi_level_per_eV_and_atom": 0.24, "mean_Bader_charges_e": {"B": -0.72, "Ta": 1.44}}}, "over_the_voids": {"top_over_the_element_eV": {"count": 6, "r²SCAN's_range": [1.7, 3.3], "r²SCAN's_standard_error": 0.26, "methods'_agreement_beyond_0.05_eV": {"on_each_member's_sign": {"agree": 6, "disagree": 0}, "on_each_pair's_order": {"agree": 14, "disagree": 1}}}}, "voids": [{"cell": 1, "doubts": ["Some of these results are doubtful; see the notes after them."], "top_over_the_element_eV": {"r²SCAN": 2.16, "PBEsol": 1.73, "RPBE": 2.05}, "in_r²SCAN": {"start's_distance_from_the_void_Å": 0.6, "at_the_start": {"neighbours": {"B": {"count": 10, "shortest_Å": 2.27, "mean_Å": 2.45}, "Ta": {"count": 9, "shortest_Å": 2.65, "mean_Å": 3.2}}, "charge_e": 1.54, "volume_Å³": 11.1, "moment_μB": 0.0, "atoms_near": "B -2.09 0.31 0.82; B -0.89 0.08 2.09; B 2.29 -0.18 0.27; B -2.02 -1.08 -0.37; B 0.26 1.36 -1.97; B 1.65 -1.77 0.29; B -1.12 1.69 1.37; B 1.70 0.96 1.48; B 0.58 2.21 1.17; Ta 1.59 -0.94 -1.90; B -0.26 0.08 -2.96; Ta 2.09 2.03 -0.67; Ta -2.30 0.81 -1.74; Ta 1.07 -1.25 2.50; Ta -0.22 -3.13 -0.20; Ta -0.67 3.10 -0.73; Ta -2.10 -1.86 1.92; B -3.50 -0.19 -0.04; Ta -1.42 -1.96 -2.60"}, "host_atoms_displaced_over_1_Å_at_the_start": {}, "rise_in_the_cell's_pressure_on_insertion_GPa": 2.73, "estimated_change_at_a_relaxed_volume_eV": {"solution_energy": -0.1, "barrier": -0.05}, "at_the_top": {"neighbours": {"B": {"count": 10, "shortest_Å": 2.25, "mean_Å": 2.44}, "Ta": {"count": 9, "shortest_Å": 2.63, "mean_Å": 3.32}}, "charge_e": 1.63, "volume_Å³": 11.4, "moment_μB": 0.0}, "moving_most_across_the_top": "Ta, 4.1 Å from the guest", "at_the_end": {"neighbours": {"B": {"count": 9, "shortest_Å": 2.26, "mean_Å": 2.38}, "Ta": {"count": 7, "shortest_Å": 2.74, "mean_Å": 3.17}}, "charge_e": 1.57, "volume_Å³": 11.4, "moment_μB": 0.0}, "jump_Å": 2.59, "neighbours_left_behind": 11, "other_atoms_that_moved_over_1_Å": ["Ta 2.3"], "band": [[0.0, 0.0], [0.2, 1.62], [0.2, 2.83], [0.1, 2.5], [0.3, 2.31], [0.3, 1.64], [0.7, 1.53], [1.6, 2.39], [2.2, 2.42], [2.6, 1.14], [2.6, 0.63]], "other_bands'_tops_eV": ["3.81 (unfinished)", "5.81 (unfinished)"], "moved_with_spin": false, "rise_in_the_cell's_pressure_from_start_to_top_GPa": 0.63}, "notes_on_the_results": {"doubts": ["The motion across the top is chiefly that of other atoms, so the barrier of the hopping atom's own step may differ."]}}, {"cell": 1, "top_over_the_element_eV": {"PBEsol": 2.6, "RPBE": 2.66}, "in_r²SCAN": {"start's_distance_from_the_void_Å": 0.5, "at_the_start": {"neighbours": {"B": {"count": 10, "shortest_Å": 2.21, "mean_Å": 2.4}, "Ta": {"count": 7, "shortest_Å": 2.9, "mean_Å": 3.07}}, "charge_e": 1.57, "volume_Å³": 10.8, "moment_μB": 0.0, "atoms_near": "B 1.81 -0.57 1.13; B 0.69 0.91 -1.90; B -1.33 0.10 1.90; B -1.90 -0.77 -1.11; B 0.59 2.19 -0.56; B 0.40 -0.73 2.19; B -2.30 0.30 0.37; B -0.65 -2.08 -1.04; B 0.03 1.03 2.45; B 1.48 -0.57 -2.41; Ta 2.74 0.61 -0.75; Ta -1.50 1.67 -1.89; Ta -1.20 2.46 1.08; Ta -2.02 -1.96 0.94; Ta 1.22 -2.76 0.33; B 0.85 -2.24 -2.01; Ta 1.66 2.37 1.60; Ta -0.70 -1.06 -3.20; B 3.25 -1.31 0.45; B -0.13 -2.38 2.62"}, "host_atoms_displaced_over_1_Å_at_the_start": {}, "rise_in_the_cell's_pressure_on_insertion_GPa": 2.44, "estimated_change_at_a_relaxed_volume_eV": {"solution_energy": -0.08, "barrier": -0.19}, "at_the_top": {"neighbours": {"B": {"count": 7, "shortest_Å": 2.21, "mean_Å": 2.47}, "Ta": {"count": 9, "shortest_Å": 3.13, "mean_Å": 3.45}}, "charge_e": 1.76, "volume_Å³": 13.7, "moment_μB": 0.0}, "moving_most_across_the_top": "the guest", "at_the_end": {"neighbours": {"B": {"count": 10, "shortest_Å": 2.41, "mean_Å": 2.51}, "Ta": {"count": 7, "shortest_Å": 3.0, "mean_Å": 3.24}}, "charge_e": 1.69, "volume_Å³": 12.2, "moment_μB": 0.0}, "jump_Å": 2.61, "neighbours_left_behind": 10, "other_atoms_that_moved_over_1_Å": ["Ta 2.8"], "band": [[0.0, 0.0], [0.4, 1.51], [0.6, 1.82], [0.7, 1.67], [0.6, 0.15], [0.3, 1.07], [0.3, 1.1], [0.5, 1.47], [2.0], [2.5, 1.17], [2.6, -0.12]], "other_bands'_tops_eV": ["3.35 (unfinished)", "5.06 (unfinished)"], "proposed_paths_that_gave_no_band": 1, "moved_with_spin": false, "rise_in_the_cell's_pressure_from_start_to_top_GPa": 1.95}}, {"cell": 2, "doubts": ["Some of these results are doubtful; see the notes after them."], "top_over_the_element_eV": {"r²SCAN": 1.7, "PBEsol": 1.47, "RPBE": 1.65}, "in_r²SCAN": {"start's_distance_from_the_void_Å": 0.8, "at_the_start": {"neighbours": {"B": {"count": 8, "shortest_Å": 2.27, "mean_Å": 2.42}, "Ta": {"count": 8, "shortest_Å": 2.67, "mean_Å": 3.03}}, "charge_e": 1.39, "volume_Å³": 11.5, "moment_μB": 0.0}, "host_atoms_displaced_over_1_Å_at_the_start": {"B": 1}, "rise_in_the_cell's_pressure_on_insertion_GPa": 3.87, "estimated_change_at_a_relaxed_volume_eV": {"solution_energy": -0.24, "barrier": -0.04}, "at_the_top": {"neighbours": {"B": {"count": 8, "shortest_Å": 2.31, "mean_Å": 2.41}, "Ta": {"count": 8, "mean_Å": 3.1}}, "charge_e": 1.5, "volume_Å³": 11.8, "moment_μB": 0.0, "atoms_near": "B -1.77 -0.62 -1.36; B -0.24 -2.07 1.04; B 1.48 -1.81 0.23; B 2.33 -0.26 0.62; B -2.40 0.42 -0.08; B 0.94 1.22 -1.92; B 2.02 1.37 -0.42; B -1.66 1.64 0.88; Ta -1.47 1.86 -1.48; Ta 1.40 1.53 1.87; Ta -0.11 -2.65 -1.27; Ta 2.38 -0.78 -1.83; B 0.93 2.78 -1.08; Ta -1.47 -0.58 2.77; Ta -2.64 -1.80 0.43; Ta 1.48 -1.23 2.63; Ta -0.52 -0.10 -3.42"}, "moving_most_across_the_top": "Ta, 2.8 Å from the guest", "at_the_end": {"neighbours": {"B": {"count": 9, "shortest_Å": 2.37, "mean_Å": 2.49}, "Ta": {"count": 7, "shortest_Å": 2.83, "mean_Å": 3.08}}, "charge_e": 1.61, "volume_Å³": 11.9, "moment_μB": 0.0}, "jump_Å": 2.28, "neighbours_left_behind": 8, "other_atoms_that_moved_over_1_Å": ["B 2.8", "Ta 2.8", "B 2.2", "B 1.4"], "band": [[0.0, 0.0], [0.2, 1.24], [0.5, 0.34], [0.5, 0.16], [0.6, 0.1], [0.6, -0.85], [0.6, -1.05], [0.8, -0.34], [1.9, 1.05], [2.2, -0.14], [2.3, -0.52]], "band's_warnings": ["neb_end_point"], "other_bands'_tops_eV": ["6.66 (unfinished)"], "moved_with_spin": false, "rise_in_the_cell's_pressure_from_start_to_top_GPa": 0.35}, "notes_on_the_results": {"doubts": ["Between its ends the band dips 0.5 eV below both, so the barrier isn't that of leaving the lowest state on the way."]}}, {"cell": 2, "top_over_the_element_eV": {"r²SCAN": 3.19, "PBEsol": 3.23}, "in_r²SCAN": {"start's_distance_from_the_void_Å": 1.5, "at_the_start": {"neighbours": {"B": {"count": 11, "shortest_Å": 2.36, "mean_Å": 2.58}, "Ta": {"count": 10, "shortest_Å": 2.86, "mean_Å": 3.3}}, "charge_e": 1.68, "volume_Å³": 11.6, "moment_μB": 0.0}, "host_atoms_displaced_over_1_Å_at_the_start": {"B": 6, "Ta": 1}, "rise_in_the_cell's_pressure_on_insertion_GPa": 4.46, "estimated_change_at_a_relaxed_volume_eV": {"solution_energy": -0.31, "barrier": -0.21}, "at_the_top": {"neighbours": {"B": {"count": 9, "shortest_Å": 2.24, "mean_Å": 2.49}, "Ta": {"count": 8, "shortest_Å": 2.85, "mean_Å": 3.2}}, "charge_e": 1.58, "volume_Å³": 12.0, "moment_μB": 0.0}, "moving_most_across_the_top": "the guest", "at_the_end": {"neighbours": {"B": {"count": 10, "shortest_Å": 2.36, "mean_Å": 2.52}, "Ta": {"count": 9, "shortest_Å": 2.75, "mean_Å": 3.27}}, "charge_e": 1.7, "volume_Å³": 12.0, "moment_μB": 0.0}, "jump_Å": 2.77, "neighbours_left_behind": 12, "other_atoms_that_moved_over_1_Å": ["Ta 2.5", "B 1.3", "B 1.1"], "band": [[0.0, 0.0], [0.3, 0.94], [0.5, 1.37], [0.5, 1.21], [0.5, 1.82], [0.8, 3.55], [1.8, 4.81], [2.8, 3.43], [2.9, 3.15], [2.9, 3.63], [2.8, 3.07]], "other_bands'_tops_eV": ["4.93", "5.20 (unfinished)", "5.24 (unfinished)"], "moved_with_spin": false, "rise_in_the_cell's_pressure_from_start_to_top_GPa": 1.37}}, {"cell": 3, "took_the_site_of_a_host_atom": "B", "top_over_the_element_eV": {"r²SCAN": 2.28, "PBEsol": 2.16, "RPBE": 2.25}, "in_r²SCAN": {"start's_distance_from_the_void_Å": 3.3, "at_the_start": {"neighbours": {"B": {"count": 9, "shortest_Å": 2.31, "mean_Å": 2.5}, "Ta": {"count": 9, "shortest_Å": 2.72, "mean_Å": 3.26}}, "charge_e": 1.57, "volume_Å³": 12.4, "moment_μB": 0.0, "atoms_near": "B 0.98 -0.43 -2.04; B -2.26 0.16 -0.46; B 1.94 1.04 0.75; B -2.11 -0.16 1.19; B 0.58 1.80 1.59; B -2.06 1.45 0.51; B -0.75 2.47 0.52; B 0.15 0.95 -2.46; Ta -0.65 -1.80 1.93; B -1.05 -2.52 -0.70; Ta 1.06 2.61 -0.80; Ta -1.48 -1.02 -2.43; Ta -1.68 2.17 -1.69; B 0.15 -3.29 0.17; Ta 2.64 -0.90 1.80; Ta -1.55 1.31 2.76; Ta 1.11 -2.68 -1.91; Ta 3.34 0.20 -0.99; B 1.95 0.87 -2.89"}, "host_atoms_displaced_over_1_Å_at_the_start": {"B": 2}, "rise_in_the_cell's_pressure_on_insertion_GPa": 4.16, "estimated_change_at_a_relaxed_volume_eV": {"solution_energy": -0.26, "barrier": -0.1}, "at_the_top": {"neighbours": {"B": {"count": 7, "shortest_Å": 2.28, "mean_Å": 2.65}, "Ta": {"count": 6, "shortest_Å": 2.58, "mean_Å": 2.97}}, "charge_e": 1.21, "volume_Å³": 14.1, "moment_μB": 0.0}, "moving_most_across_the_top": "the guest", "at_the_end": {"neighbours": {"B": {"count": 10, "shortest_Å": 2.32, "mean_Å": 2.74}, "Ta": {"count": 6, "shortest_Å": 2.54, "mean_Å": 2.91}}, "charge_e": 1.16, "volume_Å³": 13.6, "moment_μB": 0.0}, "jump_Å": 2.7, "neighbours_left_behind": 12, "other_atoms_that_moved_over_1_Å": [], "band": [[0.0, 0.0], [0.0, 0.13], [0.3, 0.75], [0.9, 2.24], [1.5, 3.45], [2.1, 3.71], [2.5, 3.57], [2.6, 3.53], [2.7, 3.49]], "other_bands'_tops_eV": ["3.85 (unfinished)", "3.91 (unfinished)", "5.11 (unfinished)", "5.21 (unfinished)"], "moved_with_spin": false, "rise_in_the_cell's_pressure_from_start_to_top_GPa": 0.76}}, {"cell": 3, "doubts": ["Some of these results are doubtful; see the notes after them."], "top_over_the_element_eV": {"r²SCAN": 3.3, "PBEsol": 2.85, "RPBE": 3.13}, "host_settled_by_eV": {"r²SCAN": 0.32}, "in_r²SCAN": {"start's_distance_from_the_void_Å": 0.5, "at_the_start": {"neighbours": {"B": {"count": 10, "shortest_Å": 2.28, "mean_Å": 2.5}, "Ta": {"count": 7, "shortest_Å": 2.73, "mean_Å": 3.01}}, "charge_e": 1.5, "volume_Å³": 11.4, "moment_μB": 0.0, "atoms_near": "B -2.07 -0.30 -0.89; B -1.66 1.46 -0.62; B 2.20 -0.20 0.81; B -0.97 -1.73 -1.30; B 1.24 1.18 1.66; B -0.54 0.86 2.20; B -0.38 2.14 -1.48; B 0.73 -2.10 -1.41; Ta 1.05 -2.31 1.01; B -1.20 -0.83 2.31; Ta 2.06 1.68 -0.66; B 1.56 0.28 -2.40; Ta -0.90 0.35 -2.74; Ta -2.67 0.67 1.26; Ta -0.11 2.92 0.84; Ta -2.22 -2.28 0.64; Ta 2.92 -1.20 -1.24; B 1.25 -1.31 -2.89"}, "host_atoms_displaced_over_1_Å_at_the_start": {"B": 2}, "rise_in_the_cell's_pressure_on_insertion_GPa": 3.32, "estimated_change_at_a_relaxed_volume_eV": {"solution_energy": -0.23, "barrier": -0.01}, "at_the_top": {"neighbours": {"B": {"count": 8, "shortest_Å": 2.07, "mean_Å": 2.5}, "Ta": {"count": 7, "shortest_Å": 2.67, "mean_Å": 2.95}}, "charge_e": 1.32, "volume_Å³": 12.2, "moment_μB": 0.0, "atoms_near": "B -0.19 2.05 -0.20; B -0.21 -2.23 0.48; B 1.56 1.75 -0.39; B -1.42 -1.45 1.37; B 2.20 0.24 -1.13; B -2.53 -0.39 0.50; Ta 1.46 -1.93 -1.13; Ta -2.22 1.40 -0.81; Ta 0.75 -1.15 2.43; B -1.22 0.16 -2.56; B -0.39 1.72 -2.27; Ta -1.84 -1.87 -1.31; Ta -1.70 1.12 2.31; Ta 2.93 0.38 1.06; Ta 0.88 2.60 1.76; B -0.40 -1.29 -3.07; B -1.22 3.14 0.65; B 1.72 0.87 2.92; B 1.06 -3.32 0.86"}, "moving_most_across_the_top": "B, 2.1 Å from the guest", "at_the_end": {"neighbours": {"B": {"count": 8, "shortest_Å": 2.2, "mean_Å": 2.49}, "Ta": {"count": 8, "shortest_Å": 2.69, "mean_Å": 3.03}}, "charge_e": 1.41, "volume_Å³": 11.9, "moment_μB": 0.0}, "jump_Å": 2.57, "neighbours_left_behind": 9, "other_atoms_that_moved_over_1_Å": ["B 1.8", "B 1.6", "B 1.5", "B 1.1"], "band": [[0.0, 0.0], [0.1, 0.56], [0.1, 1.93], [0.2, 2.11], [1.5, 2.67], [2.1, 3.7], [2.5, 2.27], [2.6, 2.23]], "band's_warnings": ["neb_end_point"], "other_bands'_tops_eV": ["3.74", "3.74", "4.19 (unfinished)"], "moved_with_spin": false, "rise_in_the_cell's_pressure_from_start_to_top_GPa": 0.08}, "notes_on_the_results": {"doubts": ["The host settled by 0.3 eV around this guest, so its cell is no longer quite the one that other guests met."]}}], "run_times": ["a search for paths on the learned potential PET-MAD-S 1.6 (121 atoms): 5,144 s on 16 vCPUs (Intel Xeon).", "r²SCAN relaxations and elastic bands in our DFT code, for a guest in a void, 20 runs (121 atoms): 17 to 96 s each on one H100.", "searches for saddles and their ends with a learned potential, and not DFT, 8 runs (121 atoms): 28 to 143 s each on one shared H100.", "searches for lower electronic states, and single points in r²SCAN, PBEsol and RPBE, in our DFT code, 7 runs (120 to 121 atoms): 26 to 75 s each on one H100.", "a search for paths on the learned potential PET-MAD-S 1.6, 3 runs (121 atoms): 1,243 to 2,175 s each on 4 vCPUs (AMD EPYC, Intel Xeon).", "r²SCAN relaxation of an element's crystal in our DFT code (2 atoms): 15 s on 8 vCPUs (AMD EPYC).", "PBEsol relaxation of an element's crystal in our DFT code (2 atoms): 10 s on 8 vCPUs (AMD EPYC).", "RPBE relaxation of an element's crystal in our DFT code (2 atoms): 11 s on 8 vCPUs (AMD EPYC).", "searches for lower electronic states, and single points in r²SCAN, PBEsol and RPBE, in our DFT code, 3 runs (120 atoms): 27 to 29 s each on one H200."]}